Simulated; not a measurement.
{"series": "Ga adatoms on free-standing monolayers", "what_changes": "the monolayer", "about": "These values are gathered from the members' own records, and the series may have further members that aren't given here. A pair of members is compared in the methods that have both. The methods disagree on it if two put it in opposite orders, each by more than any stated margin, and it's otherwise too close to tell if one is within that margin. Signs are counted likewise. A percentage is null where the mean size is within the margin. Agreement between methods doesn't show that they're right.", "quantities": [{"quantity": "barrier for hopping, in the easiest direction, in eV", "methods_and_checks": ["Plane-wave PAW in the DFT code. Sites and paths were searched on a learned potential that was corrected to each member's first method, and were converged in every semilocal one, while any hybrid's values are single points. A barrier for hopping is the highest saddle on the lowest route that was found from the adatom's lowest site to a copy of it, less that site's energy. On flat faces, mostly of metals, r²SCAN+rVV10's barriers have a median error of 26% against 87 measurements, which misses our mark of 20%. Only 9 of them weren't on metals."], "members": [{"member": "graphene", "r²SCAN+rVV10": 0.102, "rev-vdW-DF2": 0.09, "PBEsol": 0.137}, {"member": "monolayer 1T-HfSe₂", "note": "Its own record lists a doubt.", "r²SCAN+rVV10": 0.143, "rev-vdW-DF2": 0.135, "PBEsol": 0.189, "HSE06": 0.132}, {"member": "monolayer 1T-HfS₂", "note": "Its own record lists a doubt.", "r²SCAN+rVV10": 0.125, "rev-vdW-DF2": 0.114, "PBEsol": 0.17, "HSE06": 0.114}, {"member": "monolayer 1T-PtSe₂", "note": "Its own record lists a doubt.", "r²SCAN+rVV10": 0.234, "rev-vdW-DF2": 0.201, "PBEsol": 0.286, "HSE06": 0.156}, {"member": "monolayer 1T-PtS₂", "note": "Its own record lists a doubt.", "r²SCAN+rVV10": 0.124, "rev-vdW-DF2": 0.127, "PBEsol": 0.184}, {"member": "monolayer 1T-SnS₂", "note": "Its own record lists a doubt.", "r²SCAN+rVV10": 0.141, "rev-vdW-DF2": 0.136, "PBEsol": 0.179, "HSE06": 0.122}, {"member": "monolayer 1T-ZrS₂", "note": "Its own record lists a doubt.", "r²SCAN+rVV10": 0.143, "rev-vdW-DF2": 0.129, "PBEsol": 0.193, "HSE06": 0.127}, {"member": "monolayer MoSe₂", "note": "Its own record lists a doubt.", "r²SCAN+rVV10": 0.148, "rev-vdW-DF2": 0.133, "PBEsol": 0.193, "HSE06": 0.215}, {"member": "monolayer MoS₂", "note": "Its own record lists a doubt.", "r²SCAN+rVV10": 0.17, "rev-vdW-DF2": 0.109, "PBEsol": 0.158, "HSE06": 0.234}, {"member": "monolayer MoTe₂", "note": "Its own record lists a doubt.", "r²SCAN+rVV10": 0.253, "rev-vdW-DF2": 0.137, "PBEsol": 0.211, "HSE06": 0.385}, {"member": "monolayer WSe₂", "note": "Its own record lists a doubt.", "r²SCAN+rVV10": 0.134, "rev-vdW-DF2": 0.129, "PBEsol": 0.176, "HSE06": 0.091}, {"member": "monolayer WS₂", "note": "Its own record lists a doubt.", "r²SCAN+rVV10": 0.117, "rev-vdW-DF2": 0.108, "PBEsol": 0.145, "HSE06": 0.074}, {"member": "monolayer h-BN", "note": "Its own record lists a doubt.", "r²SCAN+rVV10": 0.02, "rev-vdW-DF2": 0.02, "PBEsol": 0.029, "HSE06": 0.013}], "agreement": {"margin": 0.02, "all methods": {"on_each_member's_sign": {"agree": 12, "disagree": 0, "too_close_to_tell": 1}, "on_each_pair's_order": {"agree": 35, "disagree": 8, "too_close_to_tell": 35}}, "rev-vdW-DF2 against r²SCAN+rVV10": {"on_each_member's_sign": {"agree": 12, "disagree": 0, "too_close_to_tell": 1}, "on_each_pair's_order": {"agree": 37, "disagree": 3, "too_close_to_tell": 38}, "mean_difference": -0.022, "mean_absolute_difference_as_percent_of_the_mean_size": 15.7, "mean_absolute_difference_in_changes_between_members_as_percent_of_their_mean_size": 49.3}, "PBEsol against r²SCAN+rVV10": {"on_each_member's_sign": {"agree": 12, "disagree": 0, "too_close_to_tell": 1}, "on_each_pair's_order": {"agree": 43, "disagree": 5, "too_close_to_tell": 30}, "mean_difference": 0.0305, "mean_absolute_difference_as_percent_of_the_mean_size": 27.2, "mean_absolute_difference_in_changes_between_members_as_percent_of_their_mean_size": 49.3}, "HSE06 against r²SCAN+rVV10": {"on_each_member's_sign": {"agree": 10, "disagree": 0, "too_close_to_tell": 1}, "on_each_pair's_order": {"agree": 35, "disagree": 2, "too_close_to_tell": 18}, "mean_difference": 0.00318, "mean_absolute_difference_as_percent_of_the_mean_size": 30.2, "mean_absolute_difference_in_changes_between_members_as_percent_of_their_mean_size": 102.3}}}, {"quantity": "adsorption energy, in eV", "methods_and_checks": ["Plane-wave PAW in the DFT code. Sites and paths were searched on a learned potential that was corrected to each member's first method, and were converged in every semilocal one, while any hybrid's values are single points. An adsorption energy is from the clean slab and the free atom, and is negative where the atom binds. Against 26 measured adsorption energies of metal atoms, nearly all on metals, r²SCAN+rVV10's median error is 26% (0.53 eV; always guessing the measured median gives 15%), and it binds too strongly in 21. That misses our mark of 10%."], "members": [{"member": "graphene", "r²SCAN+rVV10": -0.918, "rev-vdW-DF2": -0.98, "PBEsol": -1.119}, {"member": "monolayer 1T-HfSe₂", "note": "Its own record lists a doubt.", "r²SCAN+rVV10": -2.196, "rev-vdW-DF2": -2.299, "PBEsol": -2.58, "HSE06+D3(BJ)": -2.258}, {"member": "monolayer 1T-HfS₂", "note": "Its own record lists a doubt.", "r²SCAN+rVV10": -2.243, "rev-vdW-DF2": -2.362, "PBEsol": -2.626, "HSE06+D3(BJ)": -2.25}, {"member": "monolayer 1T-PtSe₂", "note": "Its own record lists a doubt.", "r²SCAN+rVV10": -1.84, "rev-vdW-DF2": -1.865, "PBEsol": -2.029, "HSE06+D3(BJ)": -1.791}, {"member": "monolayer 1T-PtS₂", "note": "Its own record lists a doubt.", "r²SCAN+rVV10": -1.87, "rev-vdW-DF2": -1.909, "PBEsol": -2.031, "HSE06+D3(BJ)": -1.778}, {"member": "monolayer 1T-SnS₂", "note": "Its own record lists a doubt.", "r²SCAN+rVV10": -2.329, "rev-vdW-DF2": -2.559, "PBEsol": -2.661, "HSE06+D3(BJ)": -2.299}, {"member": "monolayer 1T-ZrS₂", "note": "Its own record lists a doubt.", "r²SCAN+rVV10": -2.502, "rev-vdW-DF2": -2.591, "PBEsol": -2.857, "HSE06+D3(BJ)": -2.466}, {"member": "monolayer MoSe₂", "note": "Its own record lists a doubt.", "r²SCAN+rVV10": -1.224, "rev-vdW-DF2": -1.224, "PBEsol": -1.37, "HSE06+D3(BJ)": -1.451}, {"member": "monolayer MoS₂", "note": "Its own record lists a doubt.", "r²SCAN+rVV10": -1.368, "rev-vdW-DF2": -1.335, "PBEsol": -1.447, "HSE06+D3(BJ)": -1.555}, {"member": "monolayer MoTe₂", "note": "Its own record lists a doubt.", "r²SCAN+rVV10": -1.372, "rev-vdW-DF2": -1.258, "PBEsol": -1.462, "HSE06+D3(BJ)": -1.742}, {"member": "monolayer WSe₂", "note": "Its own record lists a doubt.", "r²SCAN+rVV10": -0.926, "rev-vdW-DF2": -0.977, "PBEsol": -1.103, "HSE06+D3(BJ)": -1.074}, {"member": "monolayer WS₂", "note": "Its own record lists a doubt.", "r²SCAN+rVV10": -0.987, "rev-vdW-DF2": -1.052, "PBEsol": -1.148, "HSE06+D3(BJ)": -1.105}, {"member": "monolayer h-BN", "note": "Its own record lists a doubt.", "r²SCAN+rVV10": -0.323, "rev-vdW-DF2": -0.312, "PBEsol": -0.308, "HSE06+D3(BJ)": -0.399}], "agreement": {"margin": 0.02, "all methods": {"on_each_member's_sign": {"agree": 13, "disagree": 0}, "on_each_pair's_order": {"agree": 74, "disagree": 1, "too_close_to_tell": 3}}, "rev-vdW-DF2 against r²SCAN+rVV10": {"on_each_member's_sign": {"agree": 13, "disagree": 0}, "on_each_pair's_order": {"agree": 76, "disagree": 0, "too_close_to_tell": 2}, "mean_difference": -0.0481, "mean_absolute_difference_as_percent_of_the_mean_size": 4.7, "mean_absolute_difference_in_changes_between_members_as_percent_of_their_mean_size": 11.9}, "PBEsol against r²SCAN+rVV10": {"on_each_member's_sign": {"agree": 13, "disagree": 0}, "on_each_pair's_order": {"agree": 75, "disagree": 0, "too_close_to_tell": 3}, "mean_difference": -0.203, "mean_absolute_difference_as_percent_of_the_mean_size": 13.3, "mean_absolute_difference_in_changes_between_members_as_percent_of_their_mean_size": 18.3}, "HSE06+D3(BJ) against r²SCAN+rVV10": {"on_each_member's_sign": {"agree": 12, "disagree": 0}, "on_each_pair's_order": {"agree": 63, "disagree": 0, "too_close_to_tell": 3}, "mean_difference": -0.0823, "mean_absolute_difference_as_percent_of_the_mean_size": 7.3, "mean_absolute_difference_in_changes_between_members_as_percent_of_their_mean_size": 19.8}}}]}